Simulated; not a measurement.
{"formula": "MgNpS3", "space_group": "P2_1/m", "property": "Bader charges", "method": {"name": "r²SCAN, with Bader's analysis of the density", "program": "our DFT code", "known_error": "In our tests on over 100 crystals, our DFT code's and VASP's mean charges of an element differed by 0.01 e in the median, and by about 0.3 e at most, in perchlorates, where our DFT code's match a calculation with all the electrons."}, "notes": ["Sites are numbered by element in the order of the structure's list, and are given only where an element's atoms differ by 0.05 e or more.", "A Bader charge is not an oxidation state: in a salt it's usually smaller, and in an alloy it also counts how the atoms share the space.", "Our own script averages the atoms' charges, and gives any maximum of the density on a bond between two like atoms of a non-metal or metalloid to those atoms.", "The values leave out spin–orbit coupling.", "The remaining notes are on the crystal's structure and ground state.", "A partly filled 5f shell has several states in r²SCAN, and a calculation can end in one that is up to 0.1 eV per atom above the lowest, with another gap and another ranking of the magnetic orders.", "The ground state's moments on neptunium are the spins alone, without the orbital moments that spin–orbit coupling brings. The real moments on neptunium, and their order, may be quite different, or they may vanish.", "r²SCAN puts the filled 5f levels of neptunium too high and the empty ones too low, so the real gap may be much wider than r²SCAN's.", "r²SCAN can choose the wrong magnetic order, or give one to a crystal that really has none."], "structure": {"cell": {"a": 7.287, "b": 3.813, "c": 7.585, "beta": 95.39}, "sites": [["Mg", "2e", 0.1334, 0.25, 0.1637], ["Np", "2e", 0.6213, 0.25, 0.2711], ["S", "2e", 0.1033, 0.25, 0.8264], ["S", "2e", 0.3085, 0.25, 0.4703], ["S", "2e", 0.618, 0.25, 0.8812]], "relaxed_in": "r²SCAN", "starting_structure": "a calculated one from the Alexandria database"}, "values": {"mean_charges_e": {"Mg": 1.7, "Np": 2.06, "S": -1.26}, "charges_of_unlike_sites_e": {"S1": -1.43, "S2": -1.13, "S3": -1.21}, "mean_basin_volumes_Å3": {"Mg": 5.7, "Np": 18.6, "S": 26.9}}, "ground_state": {"method": "r²SCAN", "program": "our DFT code", "energy_above_hull_meV_per_atom": 63, "magnetic_order": "antiferromagnetic"}, "run_times": {"this_property": ["Our DFT code, r²SCAN single point with Bader charges (20 atoms, 120 k-points, spin-polarised): 2.0 min on 16 vCPUs (Intel Xeon)."]}}